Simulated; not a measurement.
{"film": "RuAl", "face": "RuAl(110)", "precursor": "Ru(Me-amd)2(CO)2", "co_reactants": ["Al(N(CH3)2)3", "H2"], "abbreviations": {"HMe-amd": "N,N'-dimethylacetamidine, C4H10N2", "Me-amd": "N,N'-dimethylacetamidinate, C4H9N2"}, "about": "A calculated cycle of thermal atomic layer deposition (ALD), in growth on one face of the film itself, so it says nothing of nucleation on another material. Its values are calculated, and use a measurement only where they say so. The precursor and the process may never have been tried, and volatility wasn't calculated. * marks an adsorbed species, (g) a gas and (s) a solid. Formulas show which atoms are joined, and no multiple bonds.", "caveat": "In rev-vdW-DF2's tests of this slab with Cl, CO and an adatom, a finer k-mesh than the energies' moved an energy of adsorption by up to 0.007 eV (0.4%), a wider cell (where the site was the same) by 0.01 eV (0.6%), and more held layers by 0.05 eV (2.7%), where the percentages are of those energies' mean size. The clean slab has no moment in rev-vdW-DF2, but r²SCAN+rVV10 has a magnetic state that is 1 meV an atom lower, which isn't used.", "series": ["Thermal ALD on RuAl(110) with Al(N(CH3)2)3 and then H2, in which the metal's precursor changes", "Thermal ALD on RuAl(110) from Ru(Me-amd)2(CO)2, in which the co-reactant changes", "Thermal ALD from Ru(Me-amd)2(CO)2 and Al(N(CH3)2)3 and then H2, in which the film or its face changes"], "conditions": "Ru(Me-amd)2(CO)2 at 10 Pa for 2 s, then Al(N(CH3)2)3 at 100 Pa for 10 s, then H2 at 100 Pa for 10 s, each followed by 5 s in vacuum. Single Al(N(CH3)2)3 units are in equilibrium with larger molecules, which are taken to land as such units with no barrier.", "method": {"slab": "The slab was cut from the crystal at rev-vdW-DF2's lattice (a = 2.993 Å), and is 6.3 Å thick, with its lowest 50% of atoms held and Al and Ru outermost. In rev-vdW-DF2 its surface energy is 42% above that of the lowest face that was tried, (100), at chemical potentials midway between those of the film's equilibria with its two neighbouring solids.", "dft": "Plane-wave PAW DFT in our DFT code. Each adsorbed fragment and each step was calculated alone on a slab about 11 to 14 Å wide. Learned potentials proposed poses and paths, and rev-vdW-DF2 gave the structures and the adsorbates' harmonic vibrations. r²SCAN+rVV10, optB88-vdW and RPBE are single points on those. optB88-vdW is close kin to rev-vdW-DF2, so their agreement shows little. RPBE has no dispersion, and can leave a molecule unbound on those structures, which acts as a false barrier to its landing, so its kinetics means little for bulky precursors.", "network": "The steps were listed by rule: the loss of each ligand, the scissions of small fragments, chosen transfers of H and of ligands, and the ways to volatile products. A step outside that list may be faster. A metal complex or silane that any of our cycles doses is taken only in the pose in which it lands, even where a step makes it on the face. Some have a form that is lower by 0.2 to about 2 eV, so such a step can be far too slow. A larger ligand breaks down only by the one or two routes that a rough search with the learned potential PET-MAD found easiest, and takes H in one order. That choice matters: for one Ru precursor, adding other cycles' carbon fragments cut the growth 7 to 600 times, and the precursor's own deposition thousands of times. The co-reactant by itself runs on all this cycle's steps, which depend on the precursor's ligands, so its own deposit, and whether growth counts as self-limited, can differ greatly between cycles on one face.", "rates": "Harmonic transition-state theory, on the adsorbates' own modes less a saddle's lowest, with those under 50 cm⁻¹ raised to that, and ideal gases with their full entropy. There's no tunnelling, and equivalent paths count once. Diffusion and a molecule's landing in its adsorbed state are assumed to have no barrier. An atom joins or leaves a solid, with no barrier, as a bare adatom. On a flat face a lone one usually lies well above the solid, so the last ligand may leave more easily at a real step or island. A metal atom can also do so with one of the face's O, as at a kink, and in a further run with one halogen. Either can give etching, which may or may not be real. Where DFT's layers of a compound film's own elements, or of Al or Zn, gather into islands, atoms also pass straight between those and the solids, which can speed etching as well as growth, though a step's values are a lone adatom's. Other atoms first have to leave theirs.", "simulation": "Our own mean-field rate equations, with 15 sites a nm² and nothing fitted to measurements, ran from the clean face for up to 100 cycles. Residues can go on building up for thousands, so even a growth that isn't marked as still changing may later fall, or stop. By-products never return, one with a metal, Si or B but no C or H leaves no faster than its vapour pressure in that functional allows (where it isn't also a reactant, and the calculated solids and 100 Pa of O2 can make it up; RPBE's is often many powers of ten above the others', and can give false etching), and the face keeps its structure. In a cycle, residues stay on top and block the face, and a solid that their chemical potentials favour is only noted. The precursor was also run by itself, on the steps that all its cycles on this face share, and once more with its metal's carbides, nitrides, oxides and phosphides free to grow and one atomic layer of the film within reach. Any carbon of its own can also become graphite, with no barrier, in a third such run, and in no other. In those three its own O, and its N except on a nitride, are crowded as its other fragments are. No other solid has a surface of its own, so the model can miss the growth of an oxide that ends a real window. The cycles ended sooner only where they repeated exactly, or were very slow to integrate. Any others are marked as still changing if their deposit varied by over 5% plus 0.005 atoms a nm² in the last 30, unless they swing. A swing's mean can depend on the time steps. The metal and each calculated compound of the film's two elements can grow, with no barrier to nucleation or to mixing, though a bare metal atom reaches a compound only through its pure solid, and one atomic layer of the earlier film can react in each cycle, or in the whole of a reactant's run by itself. Many windows rest on that depth. Bare foreign adatoms that are under 1e-20 a site name no solid, unless the face also holds islands of them, or bare carbon chains.", "crowding": "A fragment's binding weakens as in DFT's layers of it, or of one with the same two or more atoms other than H, and steeply beyond the densest, which a small cell can make too sharp for a large ligand. Any other, and NH3, is raised by the layer's spreading pressure times its van der Waals footprint, and if it's volatile by at most its binding. Any attraction in DFT's layers is left out, unless single atoms gather into islands. A gas with a calculated vapour pressure counts as volatile above 1e-4 Pa, a sharp switch that can itself start or stop the growth. Only this cycle's own layers lend their curves, so another cycle on this face may crowd the same fragment differently. A molecule that may lie on top of the layer takes almost no room, so one that evaporates slowly can pile up past a layer. A metal complex's saddle is raised as its reactants are, and any other by the mean of its two sides. There are no hydrogen bonds between unlike species, so NH3 and H2O are hindered too much. In 5678 of our rev-vdW-DF2 calculations of a fragment or a saddle in a layer of another, made after this rule was chosen, the mean rise was 0.52 eV, and 0.80 eV by this rule, whose mean error was 0.50 eV (77% of the rises' mean size). 40% of those layers were of O, CO, Cl or F, and 75% on pure metals. A full layer can jam, since a step's products need their whole size in it, which can give a false lack of growth. Growth can be very sensitive to those sizes: making one residue 7% smaller cut one cycle's a hundredfold, and giving fragments that differ only in H their own sizes, in place of one, moved some onsets by over 200 K, in several functionals alike. The model also assumes that H crowds only H, that bare metal atoms crowd only each other, that a co-reactant's own O, N, halogen, Si, B, Al or Zn species crowd only each other (but for O beside a halide or oxide precursor), and that all the rest crowd each other. In DFT's layers those groups do crowd each other. The assumption stands in for a real layer's defects and for reactions on top of it, so the groups' amounts can add up to more than a real face holds. One further run has a single group. Where a layer was calculated in two cells, and its lone fragment binds more strongly in the wider one than in the narrower, that gain is left out, as is any smaller repulsion."}, "checks_against_measurements": ["This model missed our pass mark against published processes (70% of each outcome right, and temperatures within 50 K, better than guessing their median and 75% in order). So did an earlier version, whose cases guided its changes. It ran at its own doses, on flat faces, and is fitted to no case, but wasn't built blind to any. Growth counted, self-limited or not, at any temperature that the paper tried, unless one foreign solid stayed favoured. The figures are rev-vdW-DF2's. Its new cases are too few for a pass. Of 6 processes that grew the metal, it grew it in 3, but all of those are just old cases with one more dose. In 6 that grew an oxide or a nitride, it grew no metal, but nothing else either. For 7 precursors, its temperatures of decomposition were a mean 219 K from the published ones (42% of the absolute temperature; +162 K with its sign), or 120 K (23%; +40 K) if their carbon can become graphite, against 85 K for guessing their median. Many of the published ones are only upper bounds, and one is disputed. On the old cases, which are no test of the changes, it grew the metal in 19 of the 24 that did (RPBE in 4, and rev-vdW-DF2 in 2 if every adsorbate crowds every other), and wrongly in 3 of the 11 that didn't. It was off by 78 K (16%; +58 K) in 18 lowest reported temperatures of growth, against 47 K for guessing, and by 267 K (50%; +255 K) in 8 of decomposition, or 126 K (24%; +37 K) with graphite, against 86 K. Temperatures outside 50 to 650 °C count as those ends, and without graphite 9 of the 15 precursors didn't decompose below 650 °C. Most of the processes that grew the metal burn the ligands of Ru, Rh or Ir, and none confirms the model's growth from a chloride, or of a silicide or an aluminide.", "The model also missed our pass mark on published processes for Co, Cu, Ni, Pt, W and four nitrides, with no silicide or aluminide among them. They were listed beforehand, but the model was then changed after runs on closely related cycles, and a few weren't calculated. In rev-vdW-DF2 it grew the metal in 13 of 15 that did (7 if every adsorbate crowds every other, and 4 in RPBE), though two of those were only a Cu precursor's own decomposition. The count stayed at 13 until more of nitrogen's steps were added, which made it 14, but that came after these results had been seen, so the gain is no test. It grew the metal in just 2 of 12 more that had been set aside as poorer tests. It grew a conducting nitride in 2 of 10 that did, and only from 450 °C. Of 28 that gave an oxide, another nitride or nothing, it wrongly grew the conductor in 11 (4 with that crowding), and nothing in 14. With O₂ or O₃ as the only co-reactant, all 12 processes of Co, Cu, Ni and W really gave oxides, but it gave the metal in 7. It was off by a mean 122 K (23% of the absolute temperature; +89 K with its sign) in 11 lowest reported temperatures of growth, most of all on the nitrides, against 79 K for guessing their median. In 11 temperatures of decomposition, many only bounds and none on Cu or Ni, it was off by 264 K (51%; +264 K), or 135 K (26%; +84 K) with graphite, against 66 K. Those figures count as 650 °C the 2 that didn't grow below that, and the 7 that didn't decompose (1 with graphite).", "Against the tabulated enthalpies of 26 whole reactions of 12 precursors (halides, carbonyls and RuO₄), for each molecule of precursor, the mean absolute error was 1.57 eV (47% of the mean size) in rev-vdW-DF2, 1.59 (47%) in r²SCAN+rVV10, 1.94 (57%) in optB88-vdW and 1.76 (52%) in RPBE. Every one was too far uphill in every method, so the methods' spread doesn't show this error. VASP repeated three of them in all but RPBE, and was a further 0.05 to 0.36 eV uphill (2% to 13% of the error). In rev-vdW-DF2, 93 differences between them of over 0.3 eV (5.1 on average) were 15% off, and 95% had the right sign. So rev-vdW-DF2 missed our pass mark (0.5 eV and 15%). For 3 that burn two precursors' ligands, the mean absolute error was 5.53 eV (8.9% of the mean size) in rev-vdW-DF2, 4.46 (7.1%) in r²SCAN+rVV10, 5.67 (9.1%) in optB88-vdW and 4.88 (7.8%) in RPBE. So rev-vdW-DF2 missed our pass mark (the same).", "Against 15 barriers of small molecules on Ru, Rh, Ir and NiAl, derived from measurements (three are those of functionals that match molecular beams, one of them RPBE), the mean absolute error was 0.41 eV (46% of the mean size) in rev-vdW-DF2, 0.50 (55%) in r²SCAN+rVV10, 0.35 (39%) in optB88-vdW and 0.16 (18%) in RPBE. On average rev-vdW-DF2 put the 7 from the gas 0.56 eV (77%) too low, the 5 splittings on the surface 0.29 eV (31%) too low and the 3 recombinations 0.28 eV (22%) too high. In rev-vdW-DF2, 29 differences between them of over 0.2 eV (0.87 on average) were 58% off, and 86% had the right sign. So rev-vdW-DF2 missed our pass mark (0.2 eV and 25%, with differences under 50% off and 85% right in sign). RPBE met it. Trends between faces are barely tested. No measured case had a halogen, a precursor or a large ligand, or was on Mo or a silicide.", "Against 9 binding energies of H, O and small molecules on Ru, Rh and Ir, derived from measurements, the mean absolute error was 0.33 eV (29% of the mean size) in rev-vdW-DF2, 0.49 (43%) in r²SCAN+rVV10, 0.33 (29%) in optB88-vdW and 0.29 (25%) in RPBE. In rev-vdW-DF2, all of them were too strong. RPBE's error is mostly that of NH₃ and two alkanes, which it binds too weakly or not at all. In rev-vdW-DF2, 7 differences between them of over 0.2 eV (0.61 on average) were 25% off, and 100% had the right sign. So rev-vdW-DF2 missed our pass mark (0.2 eV and 25%, with differences under 50% off and 85% right in sign). Trends between faces are barely tested. No measured case had a halogen, a precursor or a large ligand, or was on Mo or a compound."], "this_network": {"fragments": 95, "steps": {"with a saddle": 143, "with no saddle on their lowest proposed path": 1, "with an estimated top": 6, "dropped, since a fragment of theirs falls apart by itself": 1}, "layers": 20}, "how_steps_are_given": "Each functional's list is the reaction energy and the barrier (electronic, in eV), and log10 of the rate constant per second at 200, 300 and 400 °C. All are for the bare face, and count from reactants that lie apart, so crowding changes them. A rate is the constant times each reactant's coverage, and a landing's is for one site at its dose's pressure. The bonds and the prefactor are rev-vdW-DF2's, and the prefactor goes with the electronic barrier at 300 °C. The lists of fastest steps rank only scissions, chosen transfers and desorption, and not additions or most other reverse steps, which may be faster.", "cycle": {"simulation": "rev-vdW-DF2's at 300 °C", "outcome": "self-limited growth, off the film's composition, with solid AlN favoured", "its last cycle's balance for each Ru atom, to two figures, without traces but with side reactions, which an endless supply of gas can make huge": "Ru(Me-amd)2(CO)2(g) + 0.067 [Al(N(CH3)2)3]2(g) + 1.6 Al(N(CH3)2)3(g) → 0.26 Ru2Al3(s) + 0.46 RuAl2(s) + 0.15 HN(CH3)2(g) + 0.22 CH3NCH2(g) + 2.4 C2H4(g) + 0.4 C2H2(g) + 8.8 HCN(g) + 2 CO(g) + 7.5 H2(g) + 3.2 CH4(g)", "doubt": "For its gases to leave at 300 °C, the model's crowding has to weaken their binding: C2H2's by at least 1.1 eV. On a real face they may stay, or react in another way.", "route": "One closed route along that cycle's net flows, for one unit of Ru2Al3. Others run beside it, so its net reaction needn't be the balance. On balance this route takes up no H2.", "net": {"reaction": "2 Ru(Me-amd)2(CO)2(g) + 3 Al(N(CH3)2)3(g) → Ru2Al3(s) + 17/2 C2H4(g) + 17 HCN(g) + 4 CO(g) + 39/2 H2(g)", "electronic energy, and free energy at 200, 300 and 400 °C with each gas at 1 bar, in eV": {"rev-vdW-DF2": [41.04, 4.83, -1.4, -7.66], "r²SCAN+rVV10": [44.69, 8.49, 2.25, -4.0], "optB88-vdW": [40.17, 3.96, -2.27, -8.52], "RPBE": [32.67, -3.53, -9.77, -16.02]}, "agreement": "The functionals disagree on the sign at 300 °C, where they differ by up to 12.02 eV, or 306% of its mean size.", "by_other_methods": {"about": "Enthalpy at 298 K, partly from measurement. The gases and the solid's free atoms are in each method, in Gaussians, with rev-vdW-DF2's vibrations. The atoms condense by their elements' measured enthalpies of sublimation (CRC Handbook, 2000), and a compound forms from its elements in rev-vdW-DF2. It has no spin–orbit coupling, whose lowering of a heavy atom would put deposition further downhill. No rate or simulation uses it. Against the tabulated enthalpies of 12 reductions of gaseous halides and oxides by H₂, the mean absolute error was 0.46 eV (20% of the mean size) in ωB97M-V, 0.55 (23%) in ωB97M(2) and 0.35 (15%) in CCSD(T). So ωB97M-V missed our pass mark (0.5 eV and 15%). On the 26 reactions by which the slabs' methods were checked, the mean absolute error was 0.72 eV (21% of the mean size) in ωB97M-V, 0.85 (25%) in ωB97M(2) and 0.32 (9.4%) in CCSD(T). On the 3 that burn ligands, the mean absolute error was 1.68 eV (2.7% of the mean size) in ωB97M-V, 1.68 (2.7%) in ωB97M(2) and 0.32 (2.1%) in CCSD(T) (on the 1 that gave a value). No scored case had Rh or Ir.", "enthalpy_at_25_°C_eV": {"CCSD(T)": 29.99, "ωB97M-V": 31.94, "ωB97M(2)": 32.06}}}, "doses": [{"dose": "Ru(Me-amd)2(CO)2", "sum": "2 Ru(Me-amd)2(CO)2(g) + 3 Al* → Ru2Al3(s) + 8 HCN(g) + 4 CO(g) + 14 H2(g) + 4 C2*", "steps": [{"step": "Ru(Me-amd)2(CO)2(g) → Ru(Me-amd)2(CO)2*", "times": "2", "rev-vdW-DF2": [-4.29, 0.0, 3.6, 3.6, 3.6], "r²SCAN+rVV10": [-4.88, 0.0, 3.6, 3.6, 3.6], "optB88-vdW": [-4.15, 0.0, 3.6, 3.6, 3.6], "RPBE": [-0.65, 0.0, -2.2, -3.3, -4.1]}, {"step": "Ru(Me-amd)2(CO)2* → Ru(CH3NC(CH3)NCH2)(Me-amd)(CO)2* + H*", "times": "2", "rev-vdW-DF2": [-0.76, 0.3, 10.9, 11.3, 11.5], "r²SCAN+rVV10": [-0.97, 0.3, 11.0, 11.3, 11.6], "optB88-vdW": [-0.6, 0.39, 9.9, 10.5, 10.8], "RPBE": [-0.89, 0.38, 10.1, 10.6, 11.0], "bonds_at_the_saddle": "C–H 1.46 Å", "log10_prefactor": 13.9}, {"step": "Ru(CH3NC(CH3)NCH2)(Me-amd)(CO)2* → Ru(Me-amd)(CO)2* + CH3NC(CH3)NCH2*", "times": "2", "rev-vdW-DF2": [-0.36, 0.88, 3.4, 5.1, 6.3], "r²SCAN+rVV10": [-0.3, 1.06, 1.5, 3.5, 5.0], "optB88-vdW": [-0.39, 0.81, 4.1, 5.7, 6.8], "RPBE": [-0.58, 0.88, 3.4, 5.1, 6.3], "bonds_at_the_saddle": "Ru–N 3.28 Å", "log10_prefactor": 12.8}, {"step": "Ru(Me-amd)(CO)2* → Ru(Me-amd)(CO)* + CO*", "times": "2", "rev-vdW-DF2": [-0.12, 8.6, 9.1, 9.5], "r²SCAN+rVV10": [-0.16, 0.21, 9.9, 10.2, 10.5], "optB88-vdW": [-0.08, 0.35, 8.3, 8.9, 9.4], "RPBE": [-0.18, 0.51, 6.6, 7.5, 8.2], "bonds_at_the_saddle": "Ru–O 2.79 Å", "log10_prefactor": 12.0}, {"step": "Ru(Me-amd)(CO)* → Ru(Me-amd)* + CO*", "times": "2", "rev-vdW-DF2": [-0.11, 0.6, 7.4, 8.5, 9.2], "r²SCAN+rVV10": [-0.06, 0.56, 7.8, 8.8, 9.5], "optB88-vdW": [-0.19, 0.55, 8.0, 8.9, 9.6], "RPBE": [-0.9, 0.55, 7.9, 8.9, 9.6], "bonds_at_the_saddle": "Ru–C 2.77 Å", "log10_prefactor": 13.7}, {"step": "Ru(Me-amd)* → Ru(CH3NC(CH3)NCH2)* + H*", "times": "2", "rev-vdW-DF2": [-0.43, 0.49, 6.7, 7.3, 7.8], "r²SCAN+rVV10": [-0.6, 0.44, 7.3, 7.8, 8.2], "optB88-vdW": [-0.26, 0.62, 5.3, 6.2, 6.8], "RPBE": [0.19, 1.33, -2.2, 0.0, 1.5], "bonds_at_the_saddle": "C–H 1.46 Å", "log10_prefactor": 11.6}, {"step": "Ru(CH3NC(CH3)NCH2)* → Ru* + CH3NC(CH3)NCH2*", "times": "2", "rev-vdW-DF2": [0.12, 0.8, 3.0, 4.6, 5.7], "r²SCAN+rVV10": [0.13, 0.83, 2.6, 4.2, 5.4], "optB88-vdW": [0.1, 0.75, 3.5, 5.0, 6.0], "RPBE": [0.26, 1.08, 0.0, 2.1, 3.6], "bonds_at_the_saddle": "Ru–N 2.65 Å", "log10_prefactor": 11.6}, {"step": "CH3NC(CH3)NCH2* → CH3NC(CH3)NCH* + H*", "times": "4", "rev-vdW-DF2": [-0.53, 0.07, 13.0, 13.0, 13.1], "r²SCAN+rVV10": [-0.64, 0.06, 13.0, 13.1, 13.1], "optB88-vdW": [-0.51, 0.1, 12.7, 12.8, 12.9], "RPBE": [-0.54, 0.08, 12.9, 13.0, 13.0], "bonds_at_the_saddle": "C–H 1.47 Å", "log10_prefactor": 13.7}, {"step": "CH3NC(CH3)NCH* → CH2NC(CH3)NCH* + H*", "times": "4", "rev-vdW-DF2": [-0.03, 0.68, 6.5, 7.5, 8.3], "r²SCAN+rVV10": [-0.13, 0.66, 6.8, 7.7, 8.4], "optB88-vdW": [0.08, 0.8, 5.3, 6.5, 7.4], "RPBE": [0.26, 0.95, 3.7, 5.2, 6.2], "bonds_at_the_saddle": "C–H 1.50 Å", "log10_prefactor": 13.5}, {"step": "CH2NC(CH3)NCH* → CHNC(CH3)NCH* + H*", "times": "4", "rev-vdW-DF2": [-0.32, 0.22, 12.2, 12.4, 12.6], "r²SCAN+rVV10": [-0.45, 0.19, 12.5, 12.6, 12.7], "optB88-vdW": [-0.21, 11.0, 11.4, 11.7], "RPBE": [-0.29, 0.24, 12.0, 12.2, 12.4], "bonds_at_the_saddle": "C–H 1.50 Å", "log10_prefactor": 14.3}, {"step": "CHNC(CH3)NCH* → CHNC(CH3)NC* + H*", "times": "4", "rev-vdW-DF2": [-0.58, 10.7, 11.1, 11.5], "r²SCAN+rVV10": [-0.69, 0.34, 10.5, 11.0, 11.4], "optB88-vdW": [-0.58, 10.7, 11.2, 11.5], "RPBE": [-0.77, 0.16, 12.5, 12.6, 12.7], "bonds_at_the_saddle": "C–H 1.32 Å", "log10_prefactor": 14.0}, {"step": "CHNC(CH3)NC* → CH3C(N)NC* + CH*", "times": "4", "rev-vdW-DF2": [-0.26, 1.14, 1.7, 3.8, 5.2], "r²SCAN+rVV10": [-0.35, 1.17, 1.5, 3.5, 5.0], "optB88-vdW": [-0.24, 1.13, 1.8, 3.8, 5.3], "RPBE": [-0.18, 1.2, 1.1, 3.3, 4.8], "bonds_at_the_saddle": "N–C 2.00 Å", "log10_prefactor": 13.8}, {"step": "CH3C(N)NC* → CH2C(N)NC* + H*", "times": "4", "rev-vdW-DF2": [0.18, 0.99, 2.7, 4.4, 5.5], "r²SCAN+rVV10": [0.03, 0.88, 3.9, 5.3, 6.4], "optB88-vdW": [0.24, 1.06, 2.0, 3.7, 5.0], "RPBE": [0.42, 1.19, 0.6, 2.6, 4.0], "bonds_at_the_saddle": "C–H 1.55 Å", "log10_prefactor": 13.0}, {"step": "CH2C(N)NC* → CH2CN* + CN*", "times": "4", "rev-vdW-DF2": [-0.05, 0.96, 4.8, 6.5, 7.7], "r²SCAN+rVV10": [-0.19, 1.03, 4.1, 5.9, 7.2], "optB88-vdW": [-0.01, 0.88, 5.6, 7.2, 8.3], "RPBE": [-0.01, 0.87, 5.7, 7.3, 8.4], "bonds_at_the_saddle": "N–C 2.28 Å", "log10_prefactor": 14.9}, {"step": "CH2CN* → CHCN* + H*", "times": "4", "rev-vdW-DF2": [0.22, 0.86, 5.5, 6.9, 7.8], "r²SCAN+rVV10": [0.13, 0.88, 5.3, 6.6, 7.6], "optB88-vdW": [0.31, 0.96, 4.5, 6.0, 7.1], "RPBE": [0.26, 0.87, 5.4, 6.8, 7.7], "bonds_at_the_saddle": "C–H 1.55 Å", "log10_prefactor": 14.4}, {"step": "CHCN* → CN* + CH*", "times": "4", "rev-vdW-DF2": [-0.84, 0.49, 8.3, 9.2, 9.8], "r²SCAN+rVV10": [-1.0, 0.45, 8.7, 9.5, 10.1], "optB88-vdW": [-0.85, 0.5, 8.2, 9.1, 9.7], "RPBE": [-0.83, 0.51, 8.1, 9.0, 9.7], "bonds_at_the_saddle": "C–C 1.84 Å", "log10_prefactor": 13.5}, {"step": "CO* → CO(g)", "times": "4", "rev-vdW-DF2": [2.26, 2.26, -7.7, -3.7, -0.9], "r²SCAN+rVV10": [2.42, 2.42, -9.4, -5.1, -2.1], "optB88-vdW": [2.2, 2.2, -7.1, -3.2, -0.5], "RPBE": [1.9, 1.9, -3.9, -0.5, 1.8], "log10_prefactor": 16.2}, {"step": "CH* → C* + H*", "times": "8", "rev-vdW-DF2": [-0.02, 0.95, 4.3, 5.9, 7.0], "r²SCAN+rVV10": [-0.11, 0.96, 4.2, 5.8, 6.9], "optB88-vdW": [0.02, 1.0, 3.8, 5.5, 6.6], "RPBE": [0.03, 1.01, 3.7, 5.4, 6.6], "bonds_at_the_saddle": "C–H 1.61 Å", "log10_prefactor": 14.3}, {"step": "CN* + H* → HCN*", "times": "8", "rev-vdW-DF2": [-0.16, 0.83, 4.6, 6.2, 7.3], "r²SCAN+rVV10": [-0.06, 0.96, 3.2, 5.0, 6.3], "optB88-vdW": [-0.17, 0.84, 4.5, 6.1, 7.2], "RPBE": [-0.11, 0.78, 5.1, 6.6, 7.6], "bonds_at_the_saddle": "C–H 1.40 Å", "log10_prefactor": 13.5}, {"step": "HCN* → HCN(g)", "times": "8", "rev-vdW-DF2": [2.29, 2.29, -6.7, -2.6, 0.3], "r²SCAN+rVV10": [2.58, 2.58, -9.9, -5.2, -1.9], "optB88-vdW": [2.16, 2.16, -5.3, -1.4, 1.3], "RPBE": [1.48, 1.48, 1.9, 4.6, 6.4], "log10_prefactor": 17.5}, {"step": "2 C* → C2*", "times": "4", "rev-vdW-DF2": [0.73, 1.85, -7.6, -4.2, -1.8], "r²SCAN+rVV10": [0.88, 2.01, -9.4, -5.6, -3.0], "optB88-vdW": [0.63, 1.83, -7.5, -4.1, -1.7], "RPBE": [0.8, 2.12, -10.5, -6.5, -3.8], "bonds_at_the_saddle": "C–C 1.94 Å", "log10_prefactor": 12.0}, {"step": "2 H* → H2*, with no saddle by assumption", "times": "14", "note": "Many starts of H2* fell apart as they relaxed on the learned potential PET-MAD, so the simulation lets it split and rejoin with no saddle, beside any path that has one. DFT didn't test that.", "reaction_energy_eV": {"rev-vdW-DF2": 0.52, "r²SCAN+rVV10": 0.66, "optB88-vdW": 0.5, "RPBE": 0.49}}, {"step": "H2* → H2(g)", "times": "14", "rev-vdW-DF2": [0.78, 0.78, 6.4, 7.8, 8.7], "r²SCAN+rVV10": [0.94, 0.94, 4.7, 6.4, 7.5], "optB88-vdW": [0.69, 0.69, 7.4, 8.6, 9.4], "RPBE": [0.56, 0.56, 8.7, 9.7, 10.4], "log10_prefactor": 14.7}, {"step": "Ru* → Ru(s)", "times": "2", "reaction_energy_eV": {"rev-vdW-DF2": -1.53, "r²SCAN+rVV10": -1.58, "optB88-vdW": -1.46, "RPBE": -1.42}}, {"step": "2/3 Ru(s) + Al* → 1/3 Ru2Al3(s)", "times": "3", "reaction_energy_eV": {"rev-vdW-DF2": -0.24, "r²SCAN+rVV10": -0.4, "optB88-vdW": -0.22, "RPBE": -0.49}}]}, {"dose": "Al(N(CH3)2)3", "sum": "3 Al(N(CH3)2)3(g) → 3 Al* + 9 HCN(g) + 45/2 H2(g) + 9/2 C2*", "steps": [{"step": "Al(N(CH3)2)3(g) → Al(N(CH3)2)3*", "times": "3", "rev-vdW-DF2": [-2.96, 0.0, 1.7, 3.3, 4.4], "r²SCAN+rVV10": [-3.32, 0.0, 0.6, 2.4, 3.6], "optB88-vdW": [-2.93, 0.0, 1.0, 2.7, 3.9], "RPBE": [-0.65, 0.0, 4.3, 3.1, 2.4]}, {"step": "Al(N(CH3)2)3* → Al(N(CH3)2)2* + N(CH3)2*", "times": "3", "rev-vdW-DF2": [0.28, 0.59, 7.0, 8.1, 8.9], "r²SCAN+rVV10": [0.61, 6.7, 7.9, 8.8], "optB88-vdW": [0.34, 0.57, 7.2, 8.3, 9.1], "RPBE": [0.27, 0.41, 8.9, 9.7, 10.3], "bonds_at_the_saddle": "Al–N 2.25 Å", "log10_prefactor": 13.3}, {"step": "Al(N(CH3)2)2* → Al(N(CH3)2)* + N(CH3)2*", "times": "3", "rev-vdW-DF2": [0.24, 0.56, 8.0, 9.1, 9.9], "r²SCAN+rVV10": [0.25, 0.56, 8.0, 9.1, 10.0], "optB88-vdW": [0.25, 0.54, 8.3, 9.4, 10.2], "RPBE": [-0.16, 0.27, 11.1, 11.7, 12.2], "bonds_at_the_saddle": "Al–N 2.29 Å", "log10_prefactor": 14.1}, {"step": "Al(N(CH3)2)* → Al* + N(CH3)2*", "times": "3", "rev-vdW-DF2": [0.35, 0.77, 3.4, 4.8, 5.7], "r²SCAN+rVV10": [0.4, 0.84, 2.7, 4.2, 5.2], "optB88-vdW": [0.4, 0.81, 3.0, 4.4, 5.4], "RPBE": [1.04, 1.43, -3.6, -1.0, 0.8], "bonds_at_the_saddle": "Al–N 2.34 Å", "log10_prefactor": 11.5}, {"step": "N(CH3)2* → CH3NCH2* + H*", "times": "9", "rev-vdW-DF2": [-0.7, 0.27, 10.9, 11.3, 11.5], "r²SCAN+rVV10": [-0.88, 0.25, 11.2, 11.5, 11.7], "optB88-vdW": [-0.55, 0.36, 10.0, 10.5, 10.9], "RPBE": [-0.59, 10.3, 10.7, 11.0], "bonds_at_the_saddle": "C–H 1.50 Å", "log10_prefactor": 13.7}, {"step": "CH3NCH2* → CH3NCH* + H*", "times": "9", "rev-vdW-DF2": [-0.57, 0.01, 13.0, 13.1, 13.1], "r²SCAN+rVV10": [-0.67, 0.01, 13.0, 13.1, 13.1], "optB88-vdW": [-0.56, 0.03, 13.0, 13.1, 13.1], "RPBE": [-0.56, 0.02, 13.0, 13.1, 13.1], "bonds_at_the_saddle": "C–H 1.42 Å", "log10_prefactor": 13.2}, {"step": "CH3NCH* → CH3NC* + H*", "times": "9", "rev-vdW-DF2": [-0.06, 0.69, 8.7, 9.8, 10.6], "r²SCAN+rVV10": [-0.14, 0.68, 8.8, 9.9, 10.6], "optB88-vdW": [0.0, 0.76, 8.0, 9.2, 10.1], "RPBE": [-0.23, 0.5, 10.8, 11.5, 12.0], "bonds_at_the_saddle": "C–H 1.41 Å", "log10_prefactor": 15.9}, {"step": "CH3NC* → CH2NC* + H*", "times": "9", "rev-vdW-DF2": [0.28, 0.94, 3.8, 5.2, 6.2], "r²SCAN+rVV10": [0.22, 0.96, 3.6, 5.0, 6.1], "optB88-vdW": [0.31, 0.99, 3.2, 4.7, 5.8], "RPBE": [0.29, 1.16, 1.4, 3.2, 4.5], "bonds_at_the_saddle": "C–H 1.75 Å", "log10_prefactor": 13.4}, {"step": "CH2NC* → CHNC* + H*", "times": "9", "rev-vdW-DF2": [-0.15, 0.51, 7.9, 8.6, 9.1], "r²SCAN+rVV10": [-0.3, 0.44, 8.7, 9.3, 9.7], "optB88-vdW": [-0.07, 0.59, 7.1, 8.0, 8.6], "RPBE": [0.07, 0.7, 5.9, 7.0, 7.7], "bonds_at_the_saddle": "C–H 1.46 Å", "log10_prefactor": 13.1}, {"step": "CHNC* → CN* + CH*", "times": "9", "rev-vdW-DF2": [-0.97, 0.36, 9.5, 10.1, 10.5], "r²SCAN+rVV10": [-1.2, 0.24, 10.8, 11.2, 11.4], "optB88-vdW": [-0.92, 0.4, 9.0, 9.7, 10.2], "RPBE": [-0.78, 0.48, 8.2, 9.0, 9.6], "bonds_at_the_saddle": "N–C 1.76 Å", "log10_prefactor": 13.2}, {"step": "CH* → C* + H*", "times": "9/2", "values": "as above"}, {"step": "CH* + C* → CHC*", "times": "9/2", "rev-vdW-DF2": [0.41, 1.58, -4.7, -1.8, 0.3], "r²SCAN+rVV10": [0.56, 1.72, -6.2, -3.0, -0.7], "optB88-vdW": [0.34, 1.54, -4.3, -1.4, 0.6], "RPBE": [0.44, 1.61, -5.0, -2.0, 0.1], "bonds_at_the_saddle": "C–C 2.04 Å", "log10_prefactor": 12.2}, {"step": "CHC* → C2* + H*", "times": "9/2", "rev-vdW-DF2": [0.3, 1.2, 2.0, 4.0, 5.5], "r²SCAN+rVV10": [0.21, 1.2, 2.0, 4.0, 5.5], "optB88-vdW": [0.31, 1.24, 1.6, 3.7, 5.2], "RPBE": [0.38, 1.21, 2.0, 4.0, 5.5], "bonds_at_the_saddle": "C–H 1.50 Å", "log10_prefactor": 14.6}, {"step": "CN* + H* → HCN*", "times": "9", "values": "as above"}, {"step": "HCN* → HCN(g)", "times": "9", "values": "as above"}, {"step": "2 H* → H2*, with no saddle by assumption", "times": "45/2", "values": "as above"}, {"step": "H2* → H2(g)", "times": "45/2", "values": "as above"}]}, {"dose": "H2", "sum": "17 H2(g) + 17/2 C2* → 17/2 C2H4(g)", "steps": [{"step": "H2(g) → H2*", "times": "17", "rev-vdW-DF2": [-0.78, 0.0, 5.8, 5.7, 5.7], "r²SCAN+rVV10": [-0.94, 0.0, 5.8, 5.7, 5.7], "optB88-vdW": [-0.69, 0.0, 5.8, 5.7, 5.7], "RPBE": [-0.56, 0.0, 5.8, 5.7, 5.7]}, {"step": "H2* → 2 H*, with no saddle by assumption", "times": "17", "note": "Many starts of H2* fell apart as they relaxed on the learned potential PET-MAD, so the simulation lets it split and rejoin with no saddle, beside any path that has one. DFT didn't test that.", "reaction_energy_eV": {"rev-vdW-DF2": -0.52, "r²SCAN+rVV10": -0.66, "optB88-vdW": -0.5, "RPBE": -0.49}}, {"step": "C2* + H* → CHC*", "times": "17/2", "rev-vdW-DF2": [-0.3, 0.9, 4.0, 5.7, 6.9], "r²SCAN+rVV10": [-0.21, 0.99, 3.1, 4.9, 6.2], "optB88-vdW": [-0.31, 0.93, 3.7, 5.5, 6.7], "RPBE": [-0.38, 0.82, 4.9, 6.4, 7.5], "bonds_at_the_saddle": "C–H 1.50 Å", "log10_prefactor": 13.6}, {"step": "CHC* + H* → CH2C*", "times": "17/2", "rev-vdW-DF2": [0.1, 0.86, 5.0, 6.6, 7.7], "r²SCAN+rVV10": [0.23, 0.99, 3.6, 5.5, 6.8], "optB88-vdW": [0.06, 0.86, 5.0, 6.6, 7.8], "RPBE": [-0.09, 0.69, 6.8, 8.1, 9.0], "bonds_at_the_saddle": "C–H 1.54 Å", "log10_prefactor": 14.2}, {"step": "CH2C* + H* → CH2CH*", "times": "17/2", "rev-vdW-DF2": [0.37, 0.75, 5.0, 6.4, 7.4], "r²SCAN+rVV10": [0.51, 0.86, 3.8, 5.5, 6.6], "optB88-vdW": [0.31, 0.75, 5.0, 6.4, 7.4], "RPBE": [0.34, 0.74, 5.1, 6.5, 7.5], "bonds_at_the_saddle": "C–H 1.38 Å", "log10_prefactor": 13.0}, {"step": "CH2CH* + H* → C2H4*", "times": "17/2", "rev-vdW-DF2": [0.19, 0.45, 8.2, 9.1, 9.7], "r²SCAN+rVV10": [0.29, 0.55, 7.1, 8.2, 8.9], "optB88-vdW": [0.14, 0.45, 8.2, 9.1, 9.7], "RPBE": [0.13, 0.44, 8.3, 9.2, 9.8], "bonds_at_the_saddle": "C–H 1.58 Å", "log10_prefactor": 13.0}, {"step": "C2H4* → C2H4(g)", "times": "17/2", "rev-vdW-DF2": [1.37, 1.37, 2.3, 4.8, 6.5], "r²SCAN+rVV10": [1.56, 1.56, 0.3, 3.1, 5.1], "optB88-vdW": [1.26, 1.26, 3.5, 5.8, 7.3], "RPBE": [0.63, 0.63, 10.2, 11.3, 12.0], "log10_prefactor": 16.8}]}]}, "competing_reactions": {"fastest_steps_of_each_reactant_and_ligand": {"Ru(Me-amd)2(CO)2*": [{"step": "Ru(Me-amd)2(CO)2* → Ru(Me-amd)2(CO)* + CO*", "rev-vdW-DF2": [-0.7, 0.16, 11.6, 11.9, 12.1], "r²SCAN+rVV10": [-0.7, 0.19, 11.3, 11.6, 11.9], "optB88-vdW": [-0.69, 0.1, 12.2, 12.4, 12.5], "RPBE": [-0.82, 0.07, 12.5, 12.7, 12.8], "bonds_at_the_saddle": "Ru–C 2.43 Å", "log10_prefactor": 13.3}, {"step": "Ru(Me-amd)2(CO)2* → Ru(CH3NC(CH3)NCH2)(Me-amd)(CO)2* + H*", "values": "as above"}, {"step": "Ru(Me-amd)2(CO)2* → Ru(Me-amd)(CO)2* + Me-amd*", "rev-vdW-DF2": [-0.66, 0.56, 7.3, 8.4, 9.2], "r²SCAN+rVV10": [-0.56, 0.7, 5.8, 7.2, 8.1], "optB88-vdW": [-0.67, 0.47, 8.1, 9.1, 9.8], "RPBE": [-1.34, 0.17, 11.4, 11.8, 12.1], "bonds_at_the_saddle": "Ru–N 2.73 Å", "log10_prefactor": 13.3}, {"step": "Ru(Me-amd)2(CO)2* → Ru(Me-amd)2(CO)2(g)", "rev-vdW-DF2": [4.29, 4.29, -20.0, -12.0, -6.5], "r²SCAN+rVV10": [4.88, 4.88, -26.3, -17.2, -10.9], "optB88-vdW": [4.15, 4.15, -18.5, -10.8, -5.4], "RPBE": [0.65, 0.65, 13.0, 13.1, 13.1], "log10_prefactor": 25.7}], "Al(N(CH3)2)3*": [{"step": "Al(N(CH3)2)3* → Al(N(CH3)2)2* + N(CH3)2*", "values": "as above"}, {"step": "Al(N(CH3)2)3* → Al(N(CH3)2)3(g)", "rev-vdW-DF2": [2.96, 2.96, -11.1, -5.6, -1.8], "r²SCAN+rVV10": [3.32, 3.32, -14.9, -8.8, -4.5], "optB88-vdW": [2.93, 2.93, -10.8, -5.4, -1.6], "RPBE": [0.65, 0.65, 13.0, 13.1, 13.1], "log10_prefactor": 20.4}], "H2*": [{"step": "H2* → 2 H*", "rev-vdW-DF2": [-0.52, 0.02, 13.0, 13.1, 13.1], "r²SCAN+rVV10": [-0.66, 0.01, 13.0, 13.1, 13.1], "optB88-vdW": [-0.5, 0.03, 13.0, 13.1, 13.1], "RPBE": [-0.49, 0.02, 13.0, 13.1, 13.1], "bonds_at_the_saddle": "H–H 1.18 Å", "log10_prefactor": 13.2}, {"step": "H2* → H2(g)", "values": "as above"}], "Me-amd*": [{"step": "Me-amd* → CH3NC(CH3)NCH2* + H*", "rev-vdW-DF2": [-0.46, 0.5, 8.5, 9.2, 9.7], "r²SCAN+rVV10": [-0.71, 0.38, 9.7, 10.2, 10.5], "optB88-vdW": [-0.32, 0.58, 7.6, 8.4, 9.0], "RPBE": [-0.13, 0.78, 5.4, 6.7, 7.5], "bonds_at_the_saddle": "C–H 1.50 Å", "log10_prefactor": 13.6}], "CO*": [{"step": "CO* → C* + O*", "rev-vdW-DF2": [-0.01, 1.72, -5.9, -2.8, -0.6], "r²SCAN+rVV10": [-0.24, 1.76, -6.2, -3.1, -0.8], "optB88-vdW": [0.01, 1.74, -6.1, -3.0, -0.8], "RPBE": [0.45, 2.13, -10.2, -6.3, -3.6], "bonds_at_the_saddle": "C–O 1.71 Å", "log10_prefactor": 12.4}, {"step": "CO* → CO(g)", "values": "as above"}], "N(CH3)2*": [{"step": "N(CH3)2* → CH3NCH2* + H*", "values": "as above"}]}, "the_precursor_alone": {"about": "One dose and purge of the precursor on the clean face at 400 °C, in rev-vdW-DF2's simulation.", "gases_given_off_less_taken_up_per_nm2": {"H2(g)": 18, "HCN(g)": 10, "CO(g)": 5.1, "Ru(Me-amd)2(CO)2(g)": -2.5, "C2H2(g)": 0.021}, "left_on_each_nm2": {"C2*": 4.2, "C*": 1.6, "Al*": 0.15, "Al(Me-amd)*": 0.067}, "one_of_its_routes": "Ru(Me-amd)2(CO)2(g) → Ru(s) + 4 HCN(g) + 2 CO(g) + 7 H2(g) + 2 C2*", "steps": [{"step": "Ru(Me-amd)2(CO)2(g) → Ru(Me-amd)2(CO)2*", "values": "as above"}, {"step": "Ru(Me-amd)2(CO)2* → Ru(Me-amd)2(CO)* + CO*", "values": "as above"}, {"step": "Ru(Me-amd)2(CO)* → Ru(Me-amd)2* + CO*", "rev-vdW-DF2": [-0.77, 0.16, 11.8, 12.1, 12.3], "r²SCAN+rVV10": [-0.74, 0.17, 11.6, 11.9, 12.2], "optB88-vdW": [-0.73, 0.09, 12.5, 12.7, 12.8], "RPBE": [-1.15, 0.0, 13.0, 13.1, 13.1], "bonds_at_the_saddle": "Ru–C 2.43 Å", "log10_prefactor": 13.5}, {"step": "Ru(Me-amd)2* → Ru(CH3NC(CH3)NCH2)(Me-amd)* + H*", "rev-vdW-DF2": [-0.29, 0.61, 7.6, 8.5, 9.1], "r²SCAN+rVV10": [-0.41, 0.55, 8.3, 9.1, 9.6], "optB88-vdW": [-0.2, 0.7, 6.6, 7.7, 8.5], "RPBE": [-0.19, 0.69, 6.8, 7.8, 8.6], "bonds_at_the_saddle": "C–H 1.34 Å", "log10_prefactor": 13.9}, {"step": "Ru(CH3NC(CH3)NCH2)(Me-amd)* → Ru(Me-amd)* + CH3NC(CH3)NCH2*", "rev-vdW-DF2": [0.42, 1.72, -4.3, -1.1, 1.2], "r²SCAN+rVV10": [0.35, 1.77, -4.8, -1.5, 0.8], "optB88-vdW": [0.35, 1.66, -3.5, -0.5, 1.7], "RPBE": [-0.4, 1.61, -3.0, -0.1, 2.0], "bonds_at_the_saddle": "Ru–N 3.08 Å", "log10_prefactor": 14.1}, {"step": "Ru(Me-amd)* → Ru(CH3NC(CH3)NCH2)* + H*", "values": "as above"}, {"step": "Ru(CH3NC(CH3)NCH2)* → Ru* + CH3NC(CH3)NCH2*", "values": "as above"}, {"step": "CH3NC(CH3)NCH2* → CH3NC(CH3)NCH* + H*", "times": "2", "values": "as above"}, {"step": "CH3NC(CH3)NCH* → CH2NC(CH3)NCH* + H*", "times": "2", "values": "as above"}, {"step": "CH2NC(CH3)NCH* → CHNC(CH3)NCH* + H*", "times": "2", "values": "as above"}, {"step": "CHNC(CH3)NCH* → CHNC(CH3)NC* + H*", "times": "2", "values": "as above"}, {"step": "CHNC(CH3)NC* → CH3C(N)NC* + CH*", "times": "2", "values": "as above"}, {"step": "CH3C(N)NC* → CH2C(N)NC* + H*", "times": "2", "values": "as above"}, {"step": "CH2C(N)NC* → CH2CN* + CN*", "times": "2", "values": "as above"}, {"step": "CH2CN* → CHCN* + H*", "times": "2", "values": "as above"}, {"step": "CHCN* → CN* + CH*", "times": "2", "values": "as above"}, {"step": "CO* → CO(g)", "times": "2", "values": "as above"}, {"step": "CH* → C* + H*", "times": "4", "values": "as above"}, {"step": "CN* + H* → HCN*", "times": "4", "values": "as above"}, {"step": "HCN* → HCN(g)", "times": "4", "values": "as above"}, {"step": "2 C* → C2*", "times": "2", "values": "as above"}, {"step": "2 H* → H2*, with no saddle by assumption", "times": "7", "values": "as above"}, {"step": "H2* → H2(g)", "times": "7", "values": "as above"}, {"step": "Ru* → Ru(s)", "values": "as above"}]}, "by_thermodynamics": {"about": "Each reactant's most favourable overall reaction by itself or with the film, whatever its rate, among the calculated solids and this network's gases, by rev-vdW-DF2's free energy at 300 °C.", "Ru(Me-amd)2(CO)2": {"reaction": "16/3 RuAl(s) + Ru(Me-amd)2(CO)2(g) → 2/3 Al2O3(s) + 4 AlN(s) + 19/3 Ru(s) + 11/2 C(s) + 9/2 CH4(g)", "electronic energy, and free energy at 200, 300 and 400 °C with each gas at 1 bar, in eV": {"rev-vdW-DF2": [-15.93, -17.2, -17.38, -17.55], "r²SCAN+rVV10": [-16.79, -18.06, -18.25, -18.41], "optB88-vdW": [-17.0, -18.27, -18.45, -18.62], "RPBE": [-12.39, -13.67, -13.85, -14.01]}, "agreement": "The functionals agree on the sign at 300 °C, where they differ by up to 4.60 eV, or 27% of its mean size."}, "Al(N(CH3)2)3": {"reaction": "4 RuAl(s) + [Al(N(CH3)2)3]2(g) → 6 AlN(s) + 4 Ru(s) + 3 C(s) + 9 CH4(g)", "electronic energy, and free energy at 200, 300 and 400 °C with each gas at 1 bar, in eV": {"rev-vdW-DF2": [-13.65, -18.98, -19.92, -20.84], "r²SCAN+rVV10": [-14.42, -19.75, -20.69, -21.61], "optB88-vdW": [-14.43, -19.76, -20.7, -21.62], "RPBE": [-12.83, -18.16, -19.1, -20.02]}, "agreement": "The functionals agree on the sign at 300 °C, where they differ by up to 1.60 eV, or 8% of its mean size."}, "H2": "none"}, "decomposition_in_the_gas": {"method": "Single points in Gaussian bases in our DFT code, on PBE0-D3(BJ) structures, for the single steps that a search with the learned potential OrbMol-v2 found likeliest. Saddles have transition-state theory's rates, and bonds that break without one a ceiling, from rejoining at every collision. The rates are for 10 Pa of the vapour in 100 Pa of N2, and are forward ones alone, so less is lost where the products rejoin. Surfaces, chains and routes of several steps aren't counted, and can be far faster. Against 5 measured rates of silanes' and aluminium alkyls' eliminations at high pressure, the rates were off by a mean factor of 18.1 in ωB97M-V, 19.8 in PBE0-D3(BJ) and 86.0 in r²SCAN-D4. As free-energy barriers, in ωB97M-V, 8 differences between them of over 0.2 eV (0.68 on average) were 29% off, and 100% had the right sign. So ωB97M-V missed our pass mark (tenfold, with differences under 50% off and 85% right in sign). No transition metal's rate was checked, nor the slowing at low pressure. These rates aren't in the simulation.", "Ru(Me-amd)2(CO)2": {"fastest_at_400_°C": "Ru(Me-amd)2(CO)2 → Ru(Me-amd)2(CO) + CO", "log10 of a ceiling on the calculated channels' forward rate per second at 200, 300 and 400 °C": {"ωB97M-V": [0.5, 3.6, 5.7], "PBE0-D3(BJ)": [-1.7, 1.6, 4.0], "r²SCAN-D4": [-1.7, 2.1, 3.8], "ωB97M(2)": [-1.5, 2.0, 4.4], "CCSD(T)": [-0.5, 2.7, 5.0]}}, "Al(N(CH3)2)3": {"fastest_at_400_°C": "Al(N(CH3)2)3 → AlH(N(CH3)2)2 + CH3NCH2", "doubts": ["These are the rates of the route through single Al(N(CH3)2)3 alone, and neither the vapour's rate nor a ceiling on it: at 300 °C it's mostly oligomers, which may decompose far faster by themselves.", "Some of these results are doubtful; see the notes after them."], "log10 of the calculated channels' forward rate per second at 200, 300 and 400 °C": {"ωB97M-V": [-10.5, -5.0, -1.2], "PBE0-D3(BJ)": [-9.6, -4.3, -0.5], "r²SCAN-D4": [-8.3, -3.2, 0.4], "ωB97M(2)": [-10.5, -5.0, -1.2], "CCSD(T)": [-10.8, -5.3, -1.4]}, "notes_on_the_results": {"doubts": ["The splitting of Al2(N(CH3)2)6 isn't counted as decomposition. In ωB97M-V, under 0.1% of the formula units in 10 Pa are single Al(N(CH3)2)3 at 100 °C, and 16.8% at 400 °C. The total lacks their reactions with each other, and the oligomers' own channels."]}}, "H2": {"fastest_at_400_°C": "H2 → 2 H", "log10 of a ceiling on the calculated channels' forward rate per second at 200, 300 and 400 °C": {"ωB97M-V": [-39.8, -31.6, -25.8], "PBE0-D3(BJ)": [-38.0, -30.1, -24.5], "r²SCAN-D4": [-39.4, -31.3, -25.6], "ωB97M(2)": [-39.8, -31.6, -25.8], "CCSD(T)": [-40.2, -31.9, -26.1]}}}}, "simulated_growth": {"about": "Simulated every 25 °C. Growth is the metal's atoms a nm² in the last cycle, and counts from 0.15. It's unlimited, as in chemical vapour deposition, if it's over 30 or if a dose of the precursor by itself still deposits over a quarter as much after 200 to 1,900 s of it, on the shared steps, which lack any traps or routes that this cycle's add. That deposit may then still be changing, by tenfold or more. What one reactant deposits otherwise is named at about that share, and etching is a net loss of the metal. Such rates assume an endless supply of gas. Self-limited growth needn't be saturated, since the cycle may clear the residues that stop a reactant by itself. A window is where growth is self-limited, the metal's share of the deposit is within 9 at.% of the film's, the precursor doesn't go on depositing with its residues, and no foreign solid is named. One is named only if it's favoured at the end of every dose (in unlimited growth, of the precursor's), among the elements and the incomplete set of compounds, nearly all binary, that were calculated. The face also has to hold over one atom a nm² of each of its foreign elements, even if only in whole ligands, so a solid may be favoured within a window too. Of several, the one that gains most for each of its atoms is named, though another may be more stable. All four functionals put every checked deposition from a halide, a carbonyl or RuO4 too far uphill, by about half of its enthalpy's mean size, so a lack of growth, or etching, may be false even where they agree.", "doubt": "As the precursor lands, a ligand already lets go of much of its hold on the metal, so its binding includes that, and its first barriers aren't those of the whole molecule. Whether a search finds such a form is partly chance, and can make similar precursors' binding differ by over 2 eV. The precursor's carbon has no sink in the model's main runs, so any that stays shuts the face, and limits the growth by assumption. A lack of deposition by the precursor alone, or a window's upper end, is therefore no sign that it's stable. In the other limit, if its carbon can also become graphite with no barrier, which may be too easy, the precursor alone first goes on depositing at 200 °C in rev-vdW-DF2. Only bare C atoms and chains become graphite, so any other fragments can jam the face, and delay that by over 100 K.", "rev-vdW-DF2": {"outcomes": {"50 to 100 °C": "no growth of RuAl, with solid Al2O3 favoured", "125 to 150 °C": "no growth of RuAl, with solid AlN favoured", "175 °C": "self-limited growth, off the film's composition, with solid Al2O3 favoured", "200 °C": "self-limited growth, off the film's composition, with solid AlN favoured", "225 °C": "no growth of RuAl, with solid AlN favoured", "250 to 325 °C": "self-limited growth, off the film's composition, with solid AlN favoured", "350 to 425 °C": "self-limited growth, off the film's composition", "450 °C": "self-limited growth, off the film's composition, with solid Al4C3 favoured", "475 to 575 °C": "growth, off the film's composition, with solid Al4C3 favoured; the co-reactant by itself, from the clean face, goes on depositing its own metal", "600 to 650 °C": "the cycles deposit an excess of the co-reactant's metal, off the film's composition, with solid Al4C3 favoured; the co-reactant by itself, from the clean face, goes on depositing its own metal"}, "°C": [100, 150, 200, 250, 300, 350, 400], "Ru in a cycle": [0, 0, 0.41, 0.5, 1.6, 2.2, 2.2], "Al in a cycle": [0, 0, 0.83, 1.5, 2.8, 4.5, 4.8], "Ru from the precursor alone, with no sink for its carbon": [0.011, 0.0084, 0, 0.013, 0, 0, 0], "Ru from the precursor alone, if its residues can form solids, and its carbon graphite, with no barrier": [0.011, 0.014, 0.51, 4.6, 1.8, 3.6, 20], "still_changing_in_the_last_cycle": "150 and 225 to 250 °C", "earlier_cycles_that_did_grow_where_the_last_doesn't,_if_ten_or_more": {"225 °C": 42}, "C left in broken ligands by its first dose": [4.8, 5.4, 5.2, 6.3, 7.1, 9.6, 10], "at_150_°C_where_the_cycles_give_no_growth": {"left_on_each_nm2": {"Al*": 7.0, "CH3C(N)NC*": 4.6, "H*": 2.8, "AlH(N(CH3)2)*": 1.5}, "most_limiting_step": "CH2C(N)NC* → CH2CN* + CN*, in the dose and purge of H2. Its barrier on the bare face is 0.96 eV. Made ten times faster both ways, it raises the growth a few cycles later from 0.0014 to 0.03, the most of 42 tried that pile up no residue. Over the last 20 of 200 more cycles the mean growth is 0.048 with that haste, and 0.0055 without."}}, "r²SCAN+rVV10": {"outcomes": {"50 to 200 °C": "no growth of RuAl, with solid Al2O3 favoured", "225 °C": "self-limited growth, off the film's composition, with solid Al2O3 favoured", "250 °C": "self-limited growth, off the film's composition, with solid AlN favoured", "275 °C": "self-limited growth, with solid AlN favoured; a dose converts or removes nearly all of the main solid within reach, so the amounts may depend on that assumed depth", "300 °C": "self-limited growth, off the film's composition, with solid AlN favoured", "325 to 350 °C": "self-limited growth, with solid AlN favoured", "375 °C": "self-limited growth, off the film's composition, with solid AlN favoured", "400 °C": "self-limited growth, off the film's composition, with solid AlN favoured; a dose converts or removes nearly all of the main solid within reach, so the amounts may depend on that assumed depth", "425 to 500 °C": "self-limited growth, off the film's composition", "525 to 650 °C": "growth, off the film's composition, with solid Al4C3 favoured; the co-reactant by itself, from the clean face, goes on depositing its own metal"}, "°C": [100, 150, 200, 250, 300, 350, 400], "Ru in a cycle": [0, 0, 0.14, 1.2, 2.4, 2.6, 2.7], "Al in a cycle": [0, 0, 0, 2.0, 1.5, 3.0, 5.5], "Ru from the precursor alone, with no sink for its carbon": [0.0073, 0, 0.019, 0, 0, 0, 0], "Ru from the precursor alone, if its residues can form solids, and its carbon graphite, with no barrier": [0.0073, 0, 0.1, 1.1, 9.0, 40, 20], "earlier_cycles_that_did_grow_where_the_last_doesn't,_if_ten_or_more": {"200 °C": 20}, "C left in broken ligands by its first dose": [4.7, 5.9, 9.8, 8.8, 12, 12, 12], "at_200_°C_where_the_cycles_give_no_growth": {"left_on_each_nm2": {"NH*": 11, "H*": 7.7, "CO*": 4.0, "CN*": 2.9}, "most_limiting_step": "CO* → CO(g), in the dose and purge of Ru(Me-amd)2(CO)2. Its barrier on the bare face is 2.42 eV. Made ten times faster both ways, it raises the growth a few cycles later from 0.14 to 0.31, the most of 19 tried that pile up no residue. Over the last 20 of 200 more cycles the mean growth is 0.3 with that haste, and 0.14 without."}}, "optB88-vdW": {"outcomes": {"50 to 100 °C": "no growth of RuAl, with solid Al2O3 favoured", "125 to 150 °C": "no growth of RuAl, with solid AlN favoured", "175 °C": "self-limited growth, off the film's composition, with solid Al2O3 favoured", "200 to 275 °C": "self-limited growth, off the film's composition, with solid AlN favoured", "300 °C": "self-limited growth, off the film's composition", "325 °C": "self-limited growth, off the film's composition, with solid AlN favoured; a dose converts or removes nearly all of the main solid within reach, so the amounts may depend on that assumed depth", "350 °C": "self-limited growth, off the film's composition, with solid AlN favoured", "375 to 400 °C": "self-limited growth, off the film's composition", "425 to 450 °C": "self-limited growth, off the film's composition, with solid Al4C3 favoured", "475 to 525 °C": "growth, off the film's composition, with solid Al4C3 favoured; the co-reactant by itself, from the clean face, goes on depositing its own metal", "550 °C": "growth, off the film's composition, with solid Al4C3 favoured; a dose converts or removes nearly all of the main solid within reach, so the amounts may depend on that assumed depth; the co-reactant by itself, from the clean face, goes on depositing its own metal", "575 °C": "growth, off the film's composition, with solid Al4C3 favoured; the co-reactant by itself, from the clean face, goes on depositing its own metal", "600 to 650 °C": "the cycles deposit an excess of the co-reactant's metal, off the film's composition, with solid Al4C3 favoured; the co-reactant by itself, from the clean face, goes on depositing its own metal"}, "°C": [100, 150, 200, 250, 300, 350, 400], "Ru in a cycle": [0, 0.078, 0.64, 0.56, 1.5, 2.9, 2.9], "Al in a cycle": [0.0058, 0.09, 1.1, 1.1, 3.0, 5.9, 6.1], "Ru from the precursor alone, with no sink for its carbon": [0, 0.012, 0, 0.016, 0, 0, 0], "Ru from the precursor alone, if its residues can form solids, and its carbon graphite, with no barrier": [0, 0.026, 0.53, 0.26, 1.4, 6.6, 48], "still_changing_in_the_last_cycle": "125 to 150 °C", "C left in broken ligands by its first dose": [5.7, 9.3, 5.8, 5.2, 5.7, 10, 11], "at_150_°C_where_the_cycles_give_no_growth": {"left_on_each_nm2": {"Al*": 7.9, "CO*": 2.9, "CH3C(N)NC*": 2.4, "NH*": 2.2}, "most_limiting_step": "The face is still slowly filling with O, of which the doses remove less than they bring."}}, "RPBE": {"outcomes": {"50 to 325 °C": "no growth of RuAl, with solid AlN favoured", "350 to 450 °C": "no growth of RuAl, with solid Al4C3 favoured", "475 to 650 °C": "no growth of RuAl"}, "°C": [100, 150, 200, 250, 300, 350, 400], "Ru in a cycle": [0, 0, 0.0052, 0.0072, 0, 0, 0], "Al in a cycle": [0, 0, 0.008, 0.018, 0.067, 0.54, 0.9], "Ru from the precursor alone, with no sink for its carbon": [0, 0, 0, 0, 0, 0, 0], "Ru from the precursor alone, if its residues can form solids, and its carbon graphite, with no barrier": [0, 0, 0, 0.0075, 0, 0, 0], "still_changing_in_the_last_cycle": "225 to 250, 325 to 350 and 425 to 650 °C", "C left in broken ligands by its first dose": [1.3, 0.54, 0.17, 0.061, 0.023, 0.0087, 0], "at_400_°C_where_the_cycles_give_no_growth": {"left_on_each_nm2": {"Al*": 14, "C*": 3.7, "AlH*": 0.28}, "most_limiting_step": "CH3* + H* → CH4*, in the dose and purge of H2. Its barrier on the bare face is 0.62 eV. Made ten times faster both ways, it raises the growth a few cycles later from 3.1e-05 to 0.00024, the most of 74 tried that pile up no residue. Over the last 20 of 200 more cycles the mean growth is 0.00024 with that haste, and 3.1e-05 without."}}, "rev-vdW-DF2, if every adsorbate crowds every other": {"50 to 150 °C": "no growth of RuAl, with solid Al2O3 favoured", "175 to 200 °C": "self-limited growth, off the film's composition, with solid Al2O3 favoured", "225 °C": "no growth of RuAl, with solid AlN favoured", "250 to 275 °C": "self-limited growth, off the film's composition, with solid AlN favoured", "300 to 400 °C": "self-limited growth, off the film's composition", "425 °C": "self-limited growth, off the film's composition, with solid C favoured", "450 to 650 °C": "self-limited growth, off the film's composition"}}, "one_simulated_cycle": {"about": "Cycle 59 of rev-vdW-DF2's simulation at 300 °C, on each nm². Only the largest amounts are given.", "doses": [{"dose": "Ru(Me-amd)2(CO)2", "gases_given_off_less_taken_up": {"H2(g)": 8.7, "HCN(g)": 5.0, "CO(g)": 3.2, "Ru(Me-amd)2(CO)2(g)": -1.6}, "left_after_its_purge": {"Al*": 7.9, "N*": 3.9, "C2*": 2.2, "C*": 1.4, "Ru(CH3NC(CH3)NCH2)(Me-amd)*": 0.41, "CHC*": 0.19}, "change_in_solids": {"RuAl2(s)": -2.3, "RuAl(s)": 1.5, "Ru2Al3(s)": 1.0}}, {"dose": "Al(N(CH3)2)3", "gases_given_off_less_taken_up": {"H2(g)": 18, "HCN(g)": 8.8, "Al(N(CH3)2)3(g)": -2.6, "C2H2(g)": 0.65, "CH3NCH2(g)": 0.36, "HN(CH3)2(g)": 0.24, "[Al(N(CH3)2)3]2(g)": -0.11}, "left_after_its_purge": {"Al*": 7.9, "C2*": 5.7, "N*": 3.2, "Al(N(CH3)2)*": 0.84, "CHC*": 0.3, "C*": 0.16}, "change_in_solids": {"RuAl2(s)": 1.6, "RuAl(s)": -1.4, "Ru2Al3(s)": 0.073}}, {"dose": "H2", "gases_given_off_less_taken_up": {"H2(g)": -15, "CH4(g)": 5.2, "C2H4(g)": 3.9, "HCN(g)": 0.41, "NH3(g)": 0.014}, "left_after_its_purge": {"Al*": 7.9, "N*": 3.9, "C*": 1.3, "CN*": 0.069}, "change_in_solids": {"RuAl2(s)": 1.5, "Ru2Al3(s)": -0.68}}]}, "simulated_window_up_to_400_°C": {"rev-vdW-DF2": "none", "r²SCAN+rVV10": "none", "optB88-vdW": "none", "RPBE": "none", "agreement": "No functional has one.", "rev-vdW-DF2, if every adsorbate crowds every other": "none", "self-limited growth, without the window's other conditions": {"rev-vdW-DF2": "175 to 200 and 250 to 400 °C", "r²SCAN+rVV10": "225 to 400 °C", "optB88-vdW": "175 to 400 °C", "RPBE": "none"}}}